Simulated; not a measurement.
{"material": "amorphous Zn₆₈W₂₀Ge₁₂ oxide", "nominal_atomic_percent": {"Ge": 4.76, "O": 60.32, "W": 7.94, "Zn": 26.98}, "how_its_cells_were_made": "The learned potential PET-MAD-S 1.6 cooled 6 melts of about 101 atoms (starting temperature 2500 to 4000 K) at 55 to 87 K/ps, with its pressure corrected to DFT's, to 45% of their starting temperature, and then to 300 K in a few ps. VASP, in r²SCAN+rVV10 without spin, then relaxed each glass's atoms and volume at 0 K. Springs kept the hot anions from pairing. So fast a quench leaves more disorder than a real glass has, and the composition may really crystallise or unmix.", "cell": "Number 2 of 6. One cell's values scatter about the glass's.", "atoms_in_the_cell": {"Ge": 5, "O": 61, "W": 8, "Zn": 27}, "structure": {"method": "A learned potential's quench, last relaxed in r²SCAN+rVV10 by our DFT code.", "cubic_cell_side_angstrom": 10.87, "positions_angstrom": {"Ge": [[6.05, 8.4, 3.6], [1.73, 2.99, 2.78], [7.8, 8.36, 9.4], [3.77, 6.59, 6.55], [5.82, 0.09, 5.02]], "O": [[3.61, 5.19, 0.79], [2.18, 0.03, 8.12], [9.15, 7.28, 9.11], [5.77, 6.7, 3.83], [7.85, 4.7, 3.68], [6.38, 7.38, 9.58], [7.03, 0.71, 6.19], [7.46, 2.32, 8.76], [1.51, 4.72, 2.77], [1.07, 1.63, 6.39], [10.3, 8.89, 1.95], [9.61, 3.14, 2.03], [7.4, 8.81, 2.6], [5.53, 6.44, 6.68], [10.75, 4.98, 4.83], [1.37, 8.16, 8.69], [8.28, 9.12, 0.08], [2.89, 0.11, 0.03], [9.55, 3.69, 7.11], [0.42, 2.1, 9.1], [5.98, 1.34, 3.79], [8.37, 6.11, 6.01], [0.74, 5.73, 10.31], [5.42, 4.16, 9.19], [1.97, 9.54, 2.43], [7.65, 9.64, 8.23], [2.96, 2.55, 9.41], [10.82, 0.76, 1.53], [3.08, 5.37, 5.45], [1.47, 4.17, 7.7], [7.08, 4.13, 1.08], [0.58, 2.05, 3.69], [9.24, 3.83, 9.91], [10.03, 10.57, 3.92], [9.18, 6.03, 1.31], [0.64, 10.2, 10.13], [5.96, 3.68, 5.85], [4.61, 9.38, 3.22], [9.4, 1.12, 7.51], [10.2, 9.38, 6.56], [4.93, 4.37, 3.08], [4.15, 0.05, 5.59], [1.57, 10.22, 4.84], [1.89, 2.84, 1.04], [3.07, 8.1, 6.12], [9.13, 0.98, 10.34], [3.21, 2.43, 3.68], [5.16, 2.31, 0.58], [8.96, 2.11, 4.47], [3.16, 6.86, 2.98], [5.46, 7.11, 1.29], [4.03, 9.3, 8.89], [3.5, 6.19, 8.24], [6.46, 9.31, 5.08], [8.18, 0.77, 2.12], [5.41, 10.1, 0.46], [2.94, 8.35, 0.09], [5.1, 1.09, 8.46], [0.63, 7.67, 4.13], [0.08, 6.32, 7.33], [3.49, 2.63, 6.72]], "W": [[2.03, 2.54, 7.87], [2.27, 9.42, 9.64], [9.9, 5.28, 6.33], [8.47, 4.52, 2.06], [0.54, 9.26, 3.39], [4.47, 5.97, 2.24], [9.38, 2.17, 9.08], [9.71, 1.23, 2.9]], "Zn": [[8.69, 7.85, 1.63], [6.88, 0.51, 8.28], [4.98, 8.34, 10.49], [7.04, 10.3, 1.33], [10.15, 2.13, 5.96], [7.18, 2.5, 5.01], [5.5, 5.96, 8.59], [8.58, 10.32, 6.55], [4.99, 2.43, 2.48], [0.86, 10.45, 6.77], [4.04, 10.62, 7.5], [4.61, 0.78, 10.33], [1.57, 4.95, 0.86], [9.96, 10.17, 0.32], [1.32, 1.28, 10.87], [4.12, 3.78, 5.04], [3.31, 9.19, 4.65], [2.38, 1.15, 4.92], [3.68, 9.79, 1.49], [1.7, 6.07, 8.74], [4.02, 3.68, 10.55], [5.37, 2.93, 7.64], [10.44, 8.13, 7.91], [9.76, 5.67, 10.04], [1.67, 5.98, 4.25], [6.58, 5.56, 5.3], [6.67, 3.14, 10.32]]}}, "density": {"method": "The volume that VASP's r²SCAN+rVV10 gave after the learned potential's quench.", "known_error": "It was 4% from the measured density (root mean square) in 45 oxide glasses and dense films.", "g_per_cm3": 5.91}, "thermal_conductivity": {"method": "Calculated by the harmonic theory of Allen and Feldman, in r²SCAN+rVV10 without spin, by our plane-wave PAW DFT code. That relaxed the cell's atoms again at its volume, to 0.003 eV/Å, and found its force constants by perturbation theory, at 500 eV and Γ. They were interpolated to 4×4×4 wavevectors, with the long-ranged forces of the Born charges. A mode's diffusivity sums its couplings to the others by the heat flux, and we gave that sum's delta function a Gaussian's standard deviation of 0.95 meV, which is four spacings of the lower half of the modes. The modes have Bose–Einstein statistics, and the structure is frozen at every temperature. Anharmonicity, the long free paths of sound waves, any electrons' heat and a film's interfaces are left out.", "known_error": "It usually reads low, and it failed its check on films. For about 55 bulk oxide glasses at room temperature, it gave a median 0.8 of the measured value, and 0.65 to 1.1 for eight in ten. About a quarter of those were measured as diffusivities, which we multiplied by our own heat capacities. For 19 oxide and nitride films the median was 0.8 too, but that range was 0.5 to 1.6, and it predicted the changes between one laboratory's films no better than assuming none. In–Zn and In–Ga–Zn oxides read 0.45 to 0.75, and no oxide of Hf or Zr could be checked. Other temperatures are nearly unchecked, and the cold values can be much lower still, as Si₃N₄'s was at 100 K.", "at_300_k_w_per_m_k": 0.656, "along_x_y_and_z_at_300_k_w_per_m_k": [0.668, 0.649, 0.65], "by_temperature_w_per_m_k": {"100 K": 0.407, "150 K": 0.512, "200 K": 0.579, "250 K": 0.624, "300 K": 0.656, "400 K": 0.697, "500 K": 0.72, "600 K": 0.734}}, "dielectric_response": {"method": "Perturbation theory in r²SCAN+rVV10 by our DFT code, on a shifted 2×2×2 mesh, with the ions' part from the harmonic modes at Γ. One soft mode can dominate that part in a cell.", "known_error": "These weren't themselves checked against measurements. In 356 oxide cells both constants were a median 2% above those of a method in VASP, whose static constant erred by about 25% against measured oxides. That one was 1.6 to 1.8 times too high for five of nine films with much La or Zr, and only 0.4 to 0.6 of the four highest measured constants, those of Nb₂O₅, SrTa₂O₆, LaLuO₃ and a bismuth borate.", "electronic_dielectric_constant": 3.88, "static_dielectric_constant": 14.9, "mean_born_charges_e": {"Ge": 3.28, "O": -1.97, "W": 5.39, "Zn": 2.25}}, "run_times": ["r²SCAN+rVV10 relaxation, perturbation theory with a field and Allen–Feldman sums in our DFT code (101 atoms): 594 s on 16 vCPUs (AMD EPYC)."]}